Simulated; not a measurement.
{"formula": "TiMoGa6", "space_group": "P4/mmm", "property": "plasma frequency and Fermi velocity", "method": {"name": "r²SCAN", "program": "The DFT code and BoltzTraP2 26.3.1", "known_error": "In our tests on 28 metals, its plasma frequencies missed the measured ones by 13% in the median and were mostly too high, most of all in the magnets Fe and FeSn, at 1.7 and 2.6 times the measured."}, "notes": ["BoltzTraP2 interpolated the bands from 2592 irreducible k-points. The sums over the Fermi surface are at 300 K, without spin–orbit coupling. The plasma frequency is Drude's, unscreened. All electrons are taken to have one mean free path λ, which isn't calculated. Correlations that make electrons heavier are left out."], "values": {"plasma_frequency_eV": 2.4, "rms_fermi_velocity_1e5_m_per_s": 2.84, "resistivity_times_mean_free_path_1e-16_ohm_m2": 26.3, "lowest_plasma_frequency_eV": 2.38, "highest_plasma_frequency_eV": 2.41, "resistivity_times_mean_free_path_along_best_axis_1e-16_ohm_m2": 24.4, "resistivity_times_mean_free_path_along_worst_axis_1e-16_ohm_m2": 31.2}, "structure": {"cell": {"a": 3.75, "c": 8.588}, "sites": [["Ti", "1a", 0, 0, 0], ["Mo", "1d", 0.5, 0.5, 0.5], ["Ga", "1b", 0, 0, 0.5], ["Ga", "1c", 0.5, 0.5, 0], ["Ga", "4i", 0, 0.5, 0.2472]], "relaxed_in": "r²SCAN", "starting_structure": "a calculated one, made by putting other elements into a structure from the Materials Project or the Crystallography Open Database and relaxing it with the learned potential PET-OMat"}, "ground_state": {"method": "r²SCAN", "program": "dft", "energy_above_hull_meV_per_atom": 35, "magnetic_order": "none"}, "notes_on_the_results": {"notes": ["The plasma frequency is 2.41 eV in the ab plane and 2.38 along c, with a root mean square of 2.40. On their own k-mesh, these sums have 0.41 states per eV and atom at the Fermi level.", "The resistivity times λ is 24.4 × 10⁻¹⁶ Ω m² in the ab plane and 31.2 along c, with a harmonic mean of 26.3."]}, "run_times": {"this_property": ["r²SCAN single point with band energies, 2 runs (8 atoms, 384 k-points): 15 s (bands at 72 k-points) and 16 s (bands at 165 k-points) on 4 vCPUs (AMD EPYC).", "r²SCAN single point with band energies, 7 runs (8 atoms, 384 k-points): from 8 s (bands at 320 k-points) to 26 s (bands at 2,592 k-points) on 16 vCPUs (AMD EPYC), summing to 87 s.", "BoltzTraP2, band interpolation and Boltzmann transport, 5 runs (8 atoms, 4 bands): from 5 s (72 irreducible k-points) to 54 s (2,592 irreducible k-points) on 4 vCPUs (AMD EPYC), summing to 78 s.", "Together these used 30 vCPU-minutes."]}}